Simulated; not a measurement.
{"formula": "NbO2", "space_group": "P2_1/c", "property": "Seebeck coefficient against doping and temperature", "of": {"carriers": "holes"}, "method": {"name": "Boltzmann equation at a constant relaxation time, on r²SCAN's bands with spin–orbit coupling", "program": "The DFT code and BoltzTraP2 26.3.1", "known_error": "In our tests on 18 doped crystals with gaps under 1 eV in r²SCAN, it missed 76 measured coefficients by 24 μV/K in the median, and nine in ten by under 100. Our checks add no k-points between the lines that a note describes, so a value can occasionally be off by several times what they show, above all where many bands cross near an edge, as in a supercell."}, "notes": ["The undoped values hang on the gap, and the coefficient above all on the assumption that electrons and holes have the same relaxation time.", "Each mass is that of one parabolic band with as many holes and the same conductivity or Seebeck coefficient. Those are of the holes alone, and count the undoped crystal's own among them.", "The values without an axis are for grains of all orientations side by side. In so low a symmetry the axes are the conductivity's principal ones, which are found anew at each doping and temperature.", "While one sign of carrier conducts, the coefficient depends on how the relaxation time changes with energy, and not on its length. The second set of values has scattering in proportion to the density of states, which in doped crystals missed measurements by more, nearly always falling short, and sometimes had the wrong sign.", "Doping only moves the Fermi level in the static crystal's bands, which is crude at 10²¹ per cm³. Phonon drag and polarons are left out, and whether the crystal can be so doped or so heated isn't calculated."], "caution": "Some of these results are doubtful; see the notes after them.", "structure": {"cell": {"a": 5.663, "b": 5.284, "c": 9.724, "beta": 93.97}, "sites": [["Nb", "4e", 0.1252, 0.0908, 0.3745], ["Nb", "4e", 0.3751, 0.6614, 0.3697], ["O", "4e", 0.1078, 0.0347, 0.7721], ["O", "4e", 0.1537, 0.694, 0.0101], ["O", "4e", 0.3604, 0.1974, 0.9884], ["O", "4e", 0.4168, 0.5184, 0.7669]], "relaxed_in": "r²SCAN", "starting_structure": "a guess, made by putting other elements into another crystal's structure, and relaxing or resizing it with learned potentials"}, "values": {"net_doping_per_cm3": [1e+18, 1e+19, 1e+20, 1e+21], "seebeck_coefficient_microvolt_per_K": {"300 K": [471, 519, 327, 152], "600 K": [-201, -156, 221, 212], "900 K": [-147, -142, -85, 181]}, "seebeck_coefficient_with_scattering_by_density_of_states_microvolt_per_K": {"300 K": [372, 442, 251, 87], "600 K": [-269, -238, 125, 207], "900 K": [-174, -170, -124, 191]}, "seebeck_coefficient_by_axis_microvolt_per_K": {"best conducting": {"300 K": [529, 524, 332, 160], "600 K": [-116, -62, 280, 221], "900 K": [-74, -68, 0, 204]}, "second": {"300 K": [315, 527, 336, 139], "600 K": [-311, -285, 84, 192], "900 K": [-231, -229, -198, 120]}, "third": {"300 K": [418, 477, 286, 116], "600 K": [-306, -275, 102, 178], "900 K": [-251, -248, -216, 105]}}, "conductivity_over_relaxation_time_1e18_per_ohm_m_s": {"300 K": [0.0089, 0.07, 0.68, 5.7], "600 K": [0.56, 0.53, 0.63, 4.4], "900 K": [2.6, 2.5, 2.3, 4.1]}, "conductivity_over_relaxation_time_by_axis_1e18_per_ohm_m_s": {"best conducting": {"300 K": [0.018, 0.15, 1.4, 12], "600 K": [0.94, 0.9, 1.3, 9.8], "900 K": [4.3, 4.2, 4.1, 9.1]}, "second": {"300 K": [0.0055, 0.038, 0.37, 3.1], "600 K": [0.51, 0.46, 0.39, 2.1], "900 K": [2.3, 2.3, 1.9, 2.1]}, "third": {"300 K": [0.0034, 0.027, 0.25, 1.7], "600 K": [0.23, 0.21, 0.19, 1.1], "900 K": [1.1, 1.1, 0.94, 1.0]}}, "undoped_seebeck_coefficient_microvolt_per_K": {"300 K": -317, "600 K": -206, "900 K": -148}, "undoped_seebeck_coefficient_with_scattering_by_density_of_states_microvolt_per_K": {"300 K": -382, "600 K": -272, "900 K": -174}, "undoped_seebeck_coefficient_by_axis_microvolt_per_K": {"best conducting": {"300 K": -211, "600 K": -121, "900 K": -75}, "second": {"300 K": -503, "600 K": -314, "900 K": -232}, "third": {"300 K": -363, "600 K": -309, "900 K": -251}}, "undoped_conductivity_over_relaxation_time_1e18_per_ohm_m_s": {"300 K": 0.007, "600 K": 0.56, "900 K": 2.6}, "undoped_conductivity_over_relaxation_time_by_axis_1e18_per_ohm_m_s": {"best conducting": {"300 K": 0.012, "600 K": 0.94, "900 K": 4.3}, "second": {"300 K": 0.0062, "600 K": 0.52, "900 K": 2.3}, "third": {"300 K": 0.0028, "600 K": 0.24, "900 K": 1.1}}, "undoped_carriers_of_each_sign_per_cm3": {"300 K": 2.9e+17, "600 K": 3e+19, "900 K": 1.7e+20}, "fermi_level_below_the_valence_band_top_eV": {"300 K": [-0.15, -0.09, -0.03, 0.04], "600 K": [-0.2, -0.19, -0.13, -0.01], "900 K": [-0.21, -0.2, -0.18, -0.06]}, "conductivity_mass_in_electron_masses": {"300 K": [4.0, 4.0, 4.1, 4.9], "600 K": [6.0, 6.0, 6.0, 6.5], "900 K": [7.3, 7.3, 7.3, 7.7]}, "seebeck_mass_in_electron_masses": {"300 K": [5.8, 5.8, 5.9, 6.2], "600 K": [5.6, 5.6, 5.6, 5.5], "900 K": [4.6, 4.6, 4.6, 4.4]}, "highest_power_factor_over_relaxation_time_1e10_W_per_m_K2_s": {"300 K": 13, "600 K": 20, "900 K": 13}, "doping_at_that_power_factor_per_cm3": {"300 K": 9e+20, "600 K": 1e+21, "900 K": 1e+21}, "seebeck_coefficient_at_that_power_factor_microvolt_per_K": {"300 K": 162, "600 K": 212, "900 K": 181}, "gap_of_these_bands_eV": 0.37}, "ground_state": {"method": "r²SCAN", "program": "dft", "energy_above_hull_meV_per_atom": 38, "magnetic_order": "none"}, "notes_on_the_results": {"notes": ["The undoped crystal's own electrons and holes change the coefficient by 10 μV/K or more up to 10¹⁸ per cm³ at 300 K, up to 10²⁰ at 600 K and up to 10²¹ at 900 K, and the second set's often at heavier doping and lower temperature too. Those values, of which some even have their sign reversed, hang on the gap, and on giving electrons and holes the same relaxation time. r²SCAN usually makes a gap too narrow.", "The bands have a gap of 0.37 eV, against a gap of 0.37 eV without spin–orbit coupling.", "Within 0.3 eV of their top, the valence bands have maxima at the zone-boundary point k = (0.5, 0, 0) (one valley) and at the zone-boundary point k = (0.5, 0.5, 0) (one valley, 0.09 eV lower). Here k is in the reciprocal axes of the conventional cell. Valleys with a barrier of under 15 meV between them count as one. Where two bands cross, the interpolation can make the crossing look like a valley.", "The sums count the calculated bands' states within 1.2 eV of the band edges, with BoltzTraP2's limit on the Fermi function's argument (fd._FD_XMAX) set to 60. For the second set, our script finds the mean squared velocity at each energy in bins of 0.005 meV, on up to eight randomly shifted k-meshes.", "BoltzTraP2 interpolated the bands from 884 k-points that symmetry leaves distinct, and misses further points near the edges by about 1 meV. The crystal's lattice planes lie up to 9.7 Å apart, so each k-point near a band edge was put on a line of 12 across the zone, at right angles to those planes. As a check, the sums were repeated with lines of half as many, and with a Fourier series that is smoother from one line to the next, each time with other random shifts. That changes the given tables of Seebeck coefficients and conductivities by 2% or less, with a coefficient's size taken as at least 86 μV/K and at most 500.", "The highest power factor is sought among the dopings of 10¹⁷ to 10²¹ per cm³ that give the coefficient the carriers' own sign, and leave the Fermi level within 0.5 eV of the gap. At 600 and 900 K it is still rising at one of those limits.", "The remaining notes are on the crystal's structure and ground state.", "The crystal lies 38 meV per atom above another structure of this formula, one from the Materials Project in space group I4_1/a.", "In r²SCAN, a gap as narrow as this crystal's is often half the real one, or less."]}, "run_times": {"this_property": ["r²SCAN+SOC single point with band energies, 4 runs (24 atoms, 60 k-points): from 29 s (bands at 48 k-points) to 68 s (bands at 126 k-points) on 16 vCPUs (AMD EPYC), summing to 3.6 min.", "r²SCAN+SOC single point with band energies, 3 runs (24 atoms, 60 k-points, bands at 187 k-points): 82 s to 1.9 min each on 16 vCPUs (Intel Xeon), summing to 4.8 min.", "BoltzTraP2, band interpolation and Boltzmann transport, 3 runs (24 atoms, 12 bands): from 14 s (884 irreducible k-points) to 18 s (611 irreducible k-points) on 4 vCPUs (AMD EPYC), summing to 48 s.", "BoltzTraP2, band interpolation and search for valleys (24 atoms, 12 bands, 329 irreducible k-points): 3 s on 4 vCPUs (Intel Xeon).", "Together these used 2.3 vCPU-hours."]}}